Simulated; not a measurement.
{"formula": "Mg4PdBi", "space_group": "C2/c", "property": "electric field gradients and quadrupole couplings", "method": {"name": "r²SCAN", "program": "our DFT code", "known_error": "In our tests on 74 crystals, 83 quadrupole couplings of various elements lay typically 10% from the measured ones, and within 25% four times in five, though small ones can be far off."}, "notes": ["The gradients are for atoms at rest. Vzz is the tensor's principal value of largest size. A coupling is the size of eQVzz/h, for the isotope's tabulated quadrupole moment Q (Stone, IAEA, INDC(NDS)-0833, 2021, and for Bi arXiv:2503.19488). A site's number counts its element's sites in the structure's order. The gradients are calculated with harder PAW data than usual, which can change the gradients at elements other than Bi by about a tenth.", "Spin–orbit coupling is left out, which can move the gradients at and beside Bi. In our tests it moved some heavy elements' by next to nothing, and Bi's in Bi₂Se₃ by over half.", "The gradient at Pd is what is left of large parts that cancel. In our repeats of gradients over 0.3 × 10²¹ V/m² that passed our other checks, our DFT code's and VASP's sizes differed by over a quarter at 3 of 36 sites of Pd and 12 of 55 of Pt."], "caution": "Some of these results are doubtful; see the notes after them.", "structure": {"cell": {"a": 8.089, "b": 12.712, "c": 5.605, "beta": 107.38}, "sites": [["Mg", "8f", 0.1046, 0.1666, 0.0477], ["Mg", "8f", 0.2227, 0.4251, 0.376], ["Pd", "4e", 0, 0.0022, 0.25], ["Bi", "4e", 0, 0.6344, 0.25]], "relaxed_in": "r²SCAN", "starting_structure": "a calculated one from the Alexandria database"}, "values": {"sites": {"Mg1": {"Vzz_1e21_V_per_m2": 1.26, "asymmetry": 0.94, "isotope": "25Mg", "quadrupole_coupling_size_MHz": 6.08, "highest_NQR_line_MHz": 1.62}, "Mg2": {"Vzz_1e21_V_per_m2": -1.38, "asymmetry": 0.88, "isotope": "25Mg", "quadrupole_coupling_size_MHz": 6.64, "highest_NQR_line_MHz": 1.79}, "Pd": {"Vzz_1e21_V_per_m2": -11.9, "asymmetry": 0.31, "isotope": "105Pd", "quadrupole_coupling_size_MHz": 190, "highest_NQR_line_MHz": 55.9}, "Bi": {"Vzz_1e21_V_per_m2": -25.0, "asymmetry": 0.65, "Vzz_axis": "along b", "isotope": "209Bi", "quadrupole_coupling_size_MHz": 255, "highest_NQR_line_MHz": 41.0}}}, "ground_state": {"method": "r²SCAN", "program": "our DFT code", "energy_above_hull_meV_per_atom": 68, "magnetic_order": "none"}, "notes_on_the_results": {"notes": ["By Löwdin's projections, Bi's p orbital along the axis of Vzz holds 1.62 electrons, and the two across it 1.54 each on average. These counts move charge from anions to cations, so they compare only between sites with like neighbours, and to about 0.03 electron. In our tests an imbalance of under 0.2 electron followed the gradient poorly.", "At Mg1, Mg2 and Pd, a coarser mesh of k-points may change the gradient by up to a quarter, or by 0.04 × 10²¹ V/m² where it is small.", "Where the asymmetry is near 1, Vzz's sign and axis say little."]}, "run_times": {"this_property": ["Our DFT code, r²SCAN single point with electric field gradients, 2 runs (12 atoms, 800 eV cutoff): 45 s (360 k-points) and 74 s (768 k-points) on 16 vCPUs (AMD EPYC).", "Our DFT code, r²SCAN single point (12 atoms, 360 k-points): 20 s on 16 vCPUs (AMD EPYC).", "Together these used 37 vCPU-minutes."]}}